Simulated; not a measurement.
{"formula": "ZnO", "space_group": "P6_3mc", "property": "the elastic constants, and the bulk, shear and Young's moduli", "method": {"name": "small strains, starting from the crystal as relaxed in MS2", "program": "VASP 6.6.1", "run_in": "MS2", "as_run": ["VASP strained the relaxed crystal, in MS2."], "in_general": "The cell is strained slightly along each independent direction, its atoms are relaxed, and the elastic constants are read from the stresses, in the ground state's own method and magnetic order. The moduli are Hill's means for a dense polycrystal at 0 K. They say how a perfect crystal gives at first, and nothing of when it yields or breaks. Our DFT code, VASP or ABINIT gives the forces and stresses, and our own scripts fit the constants to them. Outside our DFT code they also relax the atoms, and they correct VASP's stress for its cutoff."}, "notes": ["VASP strained the relaxed crystal, in MS2."], "structure": {"cell": {"a": 3.231, "c": 5.211}, "sites": [["Zn", "2b", "1/3", "2/3", 0], ["O", "2b", "1/3", "2/3", 0.3793]], "relaxed_in": "MS2", "starting_structure": "a measured one from the Crystallography Open Database"}, "values": {"bulk_modulus_in_GPa": 153, "shear_modulus_in_GPa": 42, "Young's_modulus_in_GPa": 115}, "notes_on_the_results": {"notes": ["Elastic constants in GPa (atoms relaxed under strains of about 1%, x along a and y in the plane of a and b): C₁₁ = 214, C₁₂ = 131, C₁₃ = 116, C₃₃ = 220, C₄₄ = 36.8.", "A polycrystal, by Hill's mean: bulk modulus 153 GPa, shear modulus 41.7 GPa, Young's modulus 115 GPa, Poisson's ratio 0.37."]}, "run_times": {"this_calculation": ["The learned potential PET-OMat, finite-difference Hessian to precondition DFT's relaxation, 4 runs (4 atoms): 10 to 11 s each on 4 vCPUs (AMD EPYC), summing to 42 s.", "VASP, MS2 relaxation in a fixed cell for the elastic constants, 2 runs (4 atoms, 1,352 k-points, 3 steps): 4.0 to 4.7 min each on 4 vCPUs (Intel Xeon).", "VASP, MS2 relaxation in a fixed cell for the elastic constants, 2 runs (4 atoms, 1,352 k-points, 3 steps): 6.2 to 6.9 min each on 16 vCPUs (AMD EPYC).", "Together these used 4.1 vCPU-hours."]}}